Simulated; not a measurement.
{"material": "amorphous Sc₀.₈Y₀.₂O₁.₅ on InGaAs₂", "family": "amorphous insulators on silicon, germanium and other cubic channels", "design": {"channel": "InGaAs2", "host": "Sc", "guest": "Y", "share": 0.2, "nitrogen": 0}, "what": "one periodic stack of amorphous Sc₀.₈Y₀.₂O₁.₅ and InGaAs₂(001), with two interfaces", "formula": "Ga24In24Sc48Y12As40O102", "method": "A stack is periodic, with two abrupt interfaces on InGaAs₂(001), and has no native oxide, interlayer, hydrogen or fixed charge. Both of the channel's faces end in Ga and In. The insulator has just enough extra anions to take the electrons of the faces' cut bonds. The channel is an unstrained, ordered cell of eight atoms, and not a random alloy. The insulator was melted and quenched between the faces by the learned potential PET-MAD, with every mass set to 25 u, under restraints that keep the channel whole, its back bonds free of anions, the anions apart and the film unpolarised. Then r²SCAN relaxed it for up to about eight steps at one k-point, with the channel's inner planes held, and lined up the two sides by the potentials at their atoms. The insulator's edges are medians over 6 cells of the glass alone, which PET-MAD quenched and r²SCAN relaxed. They are from PBE0 with 1/ε∞ of exact exchange, in one snapshot of PET-MAD's zero-point and 300 K vibrations. The channel's edges are HSE06's at r²SCAN's lattice, with the valence edge raised as spin–orbit coupling raises r²SCAN's. The code is our DFT code, but for the channel's lattice and spin–orbit shift and the glass's ε∞, which are VASP's.", "check_against_measurements": {"summary": "This method failed its check, against internal photoemission from one group on 12 channels and photoemission from seven groups on silicon. Between channels, a change in the insulator's conduction edge over the channel's valence edge was 0.68 eV off (root mean square), where 0.5 was allowed and predicting no change gives 0.70. A change of insulator was 0.69 eV off for electrons, against 0.64, and 0.87 for holes, against 0.92. Without silica, both were about twice as far off as predicting no change. Against internal photoemission, the conduction edges of insulators other than silica lay 0.5 eV too low on silicon, on average, and 0.5 eV too high on germanium. Barriers for holes were 0.7 eV too high on average, and Al₂O₃'s and HfO₂'s on silicon 0.9 to 2.3 eV too high. Nine of the alloy channels weren't compared, SiGe among them. The channel's gap, which the barrier for electrons subtracts, is unchecked, as are the density, the permittivity and the bonds.", "properties": {}}, "caveats": ["The potential feels no long-range field, and it sets where the ions near the interface end up, and so the interface's dipole. Melting eight pairs again in r²SCAN moved their mean barriers by up to 0.7 eV, and the standard errors leave that out.", "A stack has a gap if r²SCAN gives it over 0.3 eV at its one k-point. The others are averaged in, and the mean is unsound if they are the majority.", "By our own rule, a cell is partly crystallised if its cations' strongest Bragg peak is over half a perfect crystal's. Glassy ones have 0.15 to 0.4 of it, and some lie between.", "The hybrid's gaps of these glasses can miss those of real films by about 2 eV either way. Silica's is 9.9 eV against a measured 8.9 (Afanas'ev and Stesmans, 2000)."], "this_stack": {"electron_barrier_ev": 2.94, "hole_barrier_ev": 2.494, "r2scan_gap_at_one_k_point_ev": 1.545}, "mean_of_all_stacks": {"electron_barrier_ev": 2.884, "hole_barrier_ev": 2.551, "percent_with_a_gap": 100.0}, "partly_crystallised": false, "strongest_bragg_peak_of_the_cations": 0.27, "mean_atom_of_the_channel_faces": {"bonds_to_insulator_anions": 2.0, "bonds_to_insulator_cations": 0.062, "bonds_along_the_face": 0.0, "share_with_under_four_bonds": 0.062}, "largest_force_left_ev_angstrom": 0.121, "quench_ps": 14.1, "structure_from_learned_potential": {"lattice_angstrom": [[11.782, 0.0, 0.0], [0.0, 11.782, 0.0], [0.0, 0.0, 33.215]], "sites_fractional": [["Ga", 0.0017, 0.9675, 0.4423], ["In", 0.257, 0.2789, 0.4513], ["Ga", 0.0122, 0.5291, 0.4404], ["In", 0.2447, 0.7333, 0.4457], ["Ga", 0.5421, 0.0153, 0.4463], ["In", 0.7452, 0.2411, 0.4357], ["Ga", 0.4858, 0.4781, 0.4479], ["In", 0.7762, 0.7784, 0.4446], ["As", 0.1156, 0.3803, 0.4006], ["As", 0.3886, 0.1307, 0.4077], ["As", 0.1249, 0.8649, 0.3976], ["As", 0.3946, 0.624, 0.4035], ["As", 0.6116, 0.3768, 0.3984], ["As", 0.901, 0.1214, 0.3987], ["As", 0.6221, 0.8764, 0.3995], ["As", 0.8861, 0.6381, 0.3974], ["Ga", 0.0046, 0.2538, 0.355], ["In", 0.2582, 0.0084, 0.3573], ["Ga", 0.0025, 0.7523, 0.3523], ["In", 0.2533, 0.5031, 0.3562], ["Ga", 0.496, 0.2465, 0.3557], ["In", 0.7558, 0.0043, 0.355], ["Ga", 0.5025, 0.7519, 0.356], ["In", 0.7518, 0.5035, 0.355], ["As", 0.1151, 0.125, 0.3104], ["As", 0.385, 0.375, 0.3104], ["As", 0.1151, 0.625, 0.3104], ["As", 0.385, 0.875, 0.3104], ["As", 0.6151, 0.125, 0.3104], ["As", 0.885, 0.375, 0.3104], ["As", 0.6151, 0.625, 0.3104], ["As", 0.885, 0.875, 0.3104], ["Ga", 0.0, 0.0, 0.266], ["In", 0.25, 0.25, 0.266], ["Ga", 0.0, 0.5, 0.266], ["In", 0.25, 0.75, 0.266], ["Ga", 0.5, 0.0, 0.266], ["In", 0.75, 0.25, 0.266], ["Ga", 0.5, 0.5, 0.266], ["In", 0.75, 0.75, 0.266], ["As", 0.1151, 0.375, 0.2217], ["As", 0.385, 0.125, 0.2217], ["As", 0.1151, 0.875, 0.2217], ["As", 0.385, 0.625, 0.2217], ["As", 0.6151, 0.375, 0.2217], ["As", 0.885, 0.125, 0.2217], ["As", 0.6151, 0.875, 0.2217], ["As", 0.885, 0.625, 0.2217], ["Ga", 0.0, 0.25, 0.1774], ["In", 0.25, 0.0, 0.1774], ["Ga", 0.0, 0.75, 0.1774], ["In", 0.25, 0.5, 0.1774], ["Ga", 0.5, 0.25, 0.1774], ["In", 0.75, 0.0, 0.1774], ["Ga", 0.5, 0.75, 0.1774], ["In", 0.75, 0.5, 0.1774], ["As", 0.1151, 0.125, 0.133], ["As", 0.385, 0.375, 0.133], ["As", 0.1151, 0.625, 0.133], ["As", 0.385, 0.875, 0.133], ["As", 0.6151, 0.125, 0.133], ["As", 0.885, 0.375, 0.133], ["As", 0.6151, 0.625, 0.133], ["As", 0.885, 0.875, 0.133], ["Ga", 0.0068, 0.9957, 0.0892], ["In", 0.2508, 0.2489, 0.0893], ["Ga", 0.9981, 0.5004, 0.0892], ["In", 0.2546, 0.7443, 0.0878], ["Ga", 0.5069, 0.9961, 0.0887], ["In", 0.7492, 0.2528, 0.0844], ["Ga", 0.5044, 0.4992, 0.0866], ["In", 0.7532, 0.7478, 0.0875], ["As", 0.134, 0.3981, 0.0457], ["As", 0.3718, 0.1061, 0.0464], ["As", 0.1179, 0.8681, 0.0439], ["As", 0.4034, 0.6353, 0.0407], ["As", 0.6099, 0.3771, 0.0353], ["As", 0.9034, 0.1254, 0.0412], ["As", 0.6478, 0.9004, 0.0455], ["As", 0.879, 0.61, 0.0412], ["Ga", 0.0555, 0.2399, 0.0103], ["In", 0.2731, 0.9579, 0.9947], ["Ga", 0.9967, 0.7414, 0.0022], ["In", 0.2936, 0.4902, 0.9963], ["Ga", 0.4633, 0.2434, 0.0035], ["In", 0.8231, 0.9788, 0.9889], ["Ga", 0.5316, 0.7792, 0.0034], ["In", 0.7183, 0.5364, 0.9871], ["Sc", 0.3876, 0.902, 0.5334], ["O", 0.5956, 0.5201, 0.7688], ["Sc", 0.9637, 0.3937, 0.7681], ["Sc", 0.0237, 0.8717, 0.9225], ["O", 0.5064, 0.1625, 0.9586], ["Sc", 0.9626, 0.8242, 0.7617], ["Y", 0.6436, 0.7494, 0.5469], ["O", 0.6876, 0.2093, 0.7881], ["Y", 0.9177, 0.854, 0.5915], ["Sc", 0.6113, 0.0992, 0.8277], ["O", 0.2517, 0.5045, 0.9356], ["Sc", 0.3678, 0.1533, 0.579], ["Sc", 0.1986, 0.6636, 0.917], ["O", 0.5128, 0.9603, 0.4976], ["Sc", 0.2587, 0.3051, 0.9255], ["O", 0.7705, 0.0296, 0.8514], ["O", 0.8425, 0.4099, 0.5612], ["O", 0.2485, 0.8278, 0.5781], ["O", 0.2638, 0.3682, 0.8333], ["O", 0.84, 0.7117, 0.6365], ["Sc", 0.7251, 0.7934, 0.6723], ["O", 0.6596, 0.7772, 0.8796], ["O", 0.2795, 0.7567, 0.7585], ["O", 0.2104, 0.2007, 0.7251], ["Sc", 0.1333, 0.1327, 0.5342], ["O", 0.971, 0.3114, 0.7086], ["Sc", 0.9992, 0.1363, 0.608], ["O", 0.7435, 0.1049, 0.5553], ["Sc", 0.1343, 0.8781, 0.5323], ["Sc", 0.7992, 0.8552, 0.8441], ["O", 0.1841, 0.3786, 0.6533], ["O", 0.0826, 0.0946, 0.6617], ["O", 0.2745, 0.032, 0.5471], ["O", 0.525, 0.7808, 0.8037], ["Y", 0.9422, 0.0952, 0.8277], ["O", 0.0807, 0.0535, 0.8689], ["O", 0.8656, 0.9201, 0.4657], ["O", 0.8427, 0.2677, 0.4866], ["O", 0.1369, 0.2622, 0.4968], ["O", 0.9168, 0.2717, 0.6252], ["Y", 0.2218, 0.4249, 0.5886], ["Sc", 0.7608, 0.7332, 0.9259], ["Y", 0.4435, 0.6567, 0.7566], ["Sc", 0.9975, 0.6898, 0.6657], ["O", 0.5932, 0.0998, 0.8898], ["O", 0.6823, 0.2063, 0.6323], ["Y", 0.2138, 0.7276, 0.8263], ["O", 0.1263, 0.2153, 0.9636], ["Y", 0.687, 0.4971, 0.7068], ["Sc", 0.2295, 0.2108, 0.6618], ["O", 0.0859, 0.7219, 0.9567], ["Sc", 0.0992, 0.4232, 0.8464], ["Sc", 0.5477, 0.2577, 0.9084], ["Sc", 0.4552, 0.9525, 0.6872], ["O", 0.6365, 0.6968, 0.9719], ["Sc", 0.6894, 0.1194, 0.7378], ["O", 0.8881, 0.8047, 0.8905], ["O", 0.3529, 0.5685, 0.8079], ["O", 0.1223, 0.4617, 0.7772], ["O", 0.3505, 0.3297, 0.9798], ["Y", 0.7448, 0.5018, 0.5134], ["O", 0.616, 0.9217, 0.6568], ["O", 0.442, 0.9225, 0.8957], ["O", 0.1729, 0.2032, 0.5913], ["O", 0.2688, 0.8355, 0.4954], ["O", 0.3334, 0.0894, 0.6365], ["O", 0.889, 0.8209, 0.9709], ["Sc", 0.8244, 0.2592, 0.6755], ["Sc", 0.3795, 0.1733, 0.7395], ["Sc", 0.087, 0.5983, 0.5266], ["O", 0.0626, 0.7068, 0.7882], ["Sc", 0.7621, 0.2654, 0.5797], ["Sc", 0.0469, 0.1596, 0.7305], ["O", 0.421, 0.3107, 0.7759], ["O", 0.3027, 0.8725, 0.6711], ["O", 0.5295, 0.1161, 0.7087], ["O", 0.5667, 0.4874, 0.4949], ["O", 0.9349, 0.4972, 0.4878], ["Sc", 0.4722, 0.356, 0.5283], ["O", 0.058, 0.0133, 0.4925], ["O", 0.1491, 0.8056, 0.8837], ["O", 0.4343, 0.1948, 0.5196], ["O", 0.9251, 0.9196, 0.807], ["Sc", 0.361, 0.4562, 0.6734], ["O", 0.8458, 0.8499, 0.7108], ["O", 0.6596, 0.6888, 0.7116], ["Sc", 0.2935, 0.4294, 0.7773], ["O", 0.923, 0.0421, 0.9362], ["O", 0.3809, 0.3316, 0.5794], ["Y", 0.2018, 0.954, 0.6233], ["O", 0.9663, 0.1854, 0.5477], ["O", 0.997, 0.2223, 0.783], ["Y", 0.2594, 0.9792, 0.8826], ["Sc", 0.5542, 0.2683, 0.6717], ["Sc", 0.7685, 0.1083, 0.9069], ["O", 0.6473, 0.9841, 0.7763], ["O", 0.7091, 0.282, 0.9185], ["O", 0.0311, 0.5509, 0.7038], ["O", 0.8964, 0.2123, 0.8805], ["O", 0.4371, 0.8866, 0.9781], ["O", 0.3657, 0.6742, 0.8846], ["Sc", 0.1415, 0.621, 0.7427], ["O", 0.2442, 0.5877, 0.5491], ["Sc", 0.4208, 0.9276, 0.7838], ["O", 0.7876, 0.5555, 0.9284], ["Sc", 0.5329, 0.0001, 0.9382], ["Sc", 0.5816, 0.1194, 0.527], ["O", 0.0343, 0.8515, 0.6436], ["Y", 0.8584, 0.0869, 0.5047], ["O", 0.6958, 0.4463, 0.8376], ["Sc", 0.0375, 0.1605, 0.9127], ["O", 0.5439, 0.2635, 0.8445], ["Sc", 0.6783, 0.0187, 0.6089], ["O", 0.8474, 0.1095, 0.7089], ["O", 0.7252, 0.6872, 0.493], ["O", 0.1697, 0.569, 0.8654], ["Sc", 0.4877, 0.7866, 0.8665], ["Sc", 0.3323, 0.681, 0.5852], ["O", 0.8665, 0.0143, 0.6275], ["Sc", 0.8401, 0.5367, 0.6078], ["O", 0.8229, 0.4842, 0.7552], ["O", 0.3073, 0.1649, 0.8894], ["O", 0.463, 0.7604, 0.557], ["O", 0.9354, 0.4362, 0.8307], ["O", 0.6616, 0.108, 0.4681], ["O", 0.376, 0.3916, 0.4735], ["O", 0.4082, 0.3671, 0.8941], ["O", 0.0541, 0.9753, 0.7339], ["O", 0.7357, 0.8782, 0.5775], ["O", 0.0565, 0.9849, 0.5742], ["O", 0.6285, 0.2992, 0.5438], ["Sc", 0.5979, 0.3545, 0.7976], ["O", 0.4382, 0.0909, 0.8055], ["O", 0.382, 0.2798, 0.6841], ["Sc", 0.3407, 0.5084, 0.8689], ["O", 0.1071, 0.3216, 0.894], ["O", 0.7173, 0.597, 0.57], ["O", 0.5323, 0.4423, 0.6733], ["O", 0.3209, 0.8794, 0.8288], ["O", 0.0859, 0.7597, 0.7127], ["O", 0.0069, 0.5594, 0.6238], ["O", 0.5198, 0.0507, 0.5789], ["O", 0.3157, 0.5335, 0.7257], ["O", 0.0221, 0.7553, 0.5433], ["O", 0.699, 0.9778, 0.9452], ["Sc", 0.9767, 0.3451, 0.5196], ["Sc", 0.0179, 0.4265, 0.6647], ["Sc", 0.6527, 0.8197, 0.7615], ["O", 0.7764, 0.7398, 0.7952], ["Y", 0.8173, 0.3972, 0.8837], ["Sc", 0.2117, 0.8786, 0.7218], ["O", 0.1782, 0.9638, 0.9427], ["O", 0.1237, 0.6164, 0.4665], ["O", 0.3281, 0.5551, 0.6259], ["O", 0.6829, 0.2931, 0.7107], ["Sc", 0.9447, 0.9737, 0.6819], ["O", 0.4979, 0.8421, 0.7307], ["Sc", 0.7484, 0.5647, 0.7988], ["O", 0.8138, 0.4497, 0.6586], ["O", 0.3381, 0.0014, 0.7363], ["O", 0.0749, 0.4455, 0.5506], ["Sc", 0.3766, 0.2379, 0.8404]]}, "structure_after_r2scan": {"lattice_angstrom": [[11.782, 0.0, 0.0], [0.0, 11.782, 0.0], [0.0, 0.0, 33.215]], "sites_fractional": [["Ga", 0.9897, 0.9665, 0.4424], ["In", 0.2466, 0.2711, 0.4534], ["Ga", 0.0046, 0.5243, 0.4402], ["In", 0.233, 0.7294, 0.4463], ["Ga", 0.5313, 0.0087, 0.4462], ["In", 0.7323, 0.236, 0.4362], ["Ga", 0.4741, 0.4754, 0.4495], ["In", 0.7683, 0.7735, 0.4438], ["As", 0.1105, 0.3757, 0.4012], ["As", 0.3825, 0.1289, 0.4082], ["As", 0.1167, 0.8639, 0.3981], ["As", 0.3884, 0.6242, 0.4046], ["As", 0.603, 0.3761, 0.3994], ["As", 0.8935, 0.1221, 0.3992], ["As", 0.6151, 0.8729, 0.3991], ["As", 0.8819, 0.6358, 0.397], ["Ga", 0.0014, 0.2513, 0.3549], ["In", 0.2545, 0.0048, 0.358], ["Ga", 0.9997, 0.75, 0.3523], ["In", 0.2501, 0.5, 0.3572], ["Ga", 0.4923, 0.2438, 0.356], ["In", 0.7519, 0.0005, 0.3553], ["Ga", 0.4985, 0.7486, 0.3557], ["In", 0.7477, 0.4993, 0.3557], ["As", 0.1151, 0.125, 0.3104], ["As", 0.385, 0.375, 0.3104], ["As", 0.1151, 0.625, 0.3104], ["As", 0.385, 0.875, 0.3104], ["As", 0.6151, 0.125, 0.3104], ["As", 0.885, 0.375, 0.3104], ["As", 0.6151, 0.625, 0.3104], ["As", 0.885, 0.875, 0.3104], ["Ga", 0.0, 0.0, 0.266], ["In", 0.25, 0.25, 0.266], ["Ga", 0.0, 0.5, 0.266], ["In", 0.25, 0.75, 0.266], ["Ga", 0.5, 0.0, 0.266], ["In", 0.75, 0.25, 0.266], ["Ga", 0.5, 0.5, 0.266], ["In", 0.75, 0.75, 0.266], ["As", 0.1151, 0.375, 0.2217], ["As", 0.385, 0.125, 0.2217], ["As", 0.1151, 0.875, 0.2217], ["As", 0.385, 0.625, 0.2217], ["As", 0.6151, 0.375, 0.2217], ["As", 0.885, 0.125, 0.2217], ["As", 0.6151, 0.875, 0.2217], ["As", 0.885, 0.625, 0.2217], ["Ga", 0.0, 0.25, 0.1774], ["In", 0.25, 0.0, 0.1774], ["Ga", 0.0, 0.75, 0.1774], ["In", 0.25, 0.5, 0.1774], ["Ga", 0.5, 0.25, 0.1774], ["In", 0.75, 0.0, 0.1774], ["Ga", 0.5, 0.75, 0.1774], ["In", 0.75, 0.5, 0.1774], ["As", 0.1151, 0.125, 0.133], ["As", 0.385, 0.375, 0.133], ["As", 0.1151, 0.625, 0.133], ["As", 0.385, 0.875, 0.133], ["As", 0.6151, 0.125, 0.133], ["As", 0.885, 0.375, 0.133], ["As", 0.6151, 0.625, 0.133], ["As", 0.885, 0.875, 0.133], ["Ga", 0.0046, 0.9973, 0.0888], ["In", 0.2504, 0.249, 0.0891], ["Ga", 0.9962, 0.5011, 0.0889], ["In", 0.2516, 0.7469, 0.0873], ["Ga", 0.505, 0.9971, 0.0886], ["In", 0.7473, 0.2539, 0.0841], ["Ga", 0.5031, 0.4995, 0.0861], ["In", 0.7523, 0.7485, 0.0872], ["As", 0.1303, 0.3966, 0.0455], ["As", 0.3661, 0.1019, 0.0464], ["As", 0.1115, 0.8682, 0.0433], ["As", 0.3988, 0.6349, 0.0408], ["As", 0.6053, 0.3757, 0.0348], ["As", 0.897, 0.1239, 0.0412], ["As", 0.6439, 0.9004, 0.0455], ["As", 0.8746, 0.6085, 0.0409], ["Ga", 0.0501, 0.2374, 0.0109], ["In", 0.265, 0.9564, 0.9932], ["Ga", 0.9874, 0.7428, 0.0012], ["In", 0.2876, 0.4888, 0.9961], ["Ga", 0.4552, 0.2408, 0.0035], ["In", 0.8135, 0.9775, 0.9882], ["Ga", 0.5253, 0.7792, 0.004], ["In", 0.7119, 0.5378, 0.9872], ["Sc", 0.3705, 0.8978, 0.5334], ["O", 0.5711, 0.5128, 0.7672], ["Sc", 0.9432, 0.3891, 0.7685], ["Sc", 0.0132, 0.873, 0.92], ["O", 0.4957, 0.1597, 0.9586], ["Sc", 0.9308, 0.8063, 0.7642], ["Y", 0.6233, 0.7442, 0.5442], ["O", 0.667, 0.2047, 0.7872], ["Y", 0.8955, 0.8442, 0.5919], ["Sc", 0.5923, 0.0966, 0.828], ["O", 0.2409, 0.5033, 0.9361], ["Sc", 0.3479, 0.1438, 0.579], ["Sc", 0.1876, 0.6619, 0.9167], ["O", 0.4976, 0.9525, 0.497], ["Sc", 0.2457, 0.3007, 0.9263], ["O", 0.7544, 0.0268, 0.8504], ["O", 0.8208, 0.404, 0.5611], ["O", 0.2258, 0.8197, 0.5796], ["O", 0.249, 0.3661, 0.8336], ["O", 0.8189, 0.7039, 0.6384], ["Sc", 0.6973, 0.7873, 0.6702], ["O", 0.6454, 0.7745, 0.8785], ["O", 0.2523, 0.747, 0.7575], ["O", 0.1861, 0.195, 0.7229], ["Sc", 0.1143, 0.1252, 0.5346], ["O", 0.9463, 0.3072, 0.7077], ["Sc", 0.9747, 0.1251, 0.6078], ["O", 0.7242, 0.0951, 0.5553], ["Sc", 0.1147, 0.8704, 0.5328], ["Sc", 0.7809, 0.8525, 0.844], ["O", 0.1631, 0.3732, 0.6523], ["O", 0.0568, 0.0897, 0.6614], ["O", 0.2535, 0.0228, 0.5485], ["O", 0.5165, 0.7696, 0.8009], ["Y", 0.9276, 0.0893, 0.8269], ["O", 0.0651, 0.0433, 0.8691], ["O", 0.8543, 0.9158, 0.4659], ["O", 0.8219, 0.2648, 0.4885], ["O", 0.1239, 0.2578, 0.4986], ["O", 0.8876, 0.2589, 0.6237], ["Y", 0.2028, 0.4194, 0.5878], ["Sc", 0.7474, 0.7331, 0.9252], ["Y", 0.424, 0.6554, 0.7549], ["Sc", 0.9771, 0.6827, 0.6657], ["O", 0.5796, 0.0977, 0.8899], ["O", 0.6577, 0.1989, 0.6317], ["Y", 0.1975, 0.72, 0.8256], ["O", 0.1168, 0.2102, 0.964], ["Y", 0.6628, 0.4899, 0.7054], ["Sc", 0.2053, 0.2032, 0.6595], ["O", 0.0764, 0.7246, 0.9559], ["Sc", 0.0849, 0.4193, 0.8462], ["Sc", 0.5344, 0.2552, 0.9082], ["Sc", 0.4267, 0.9501, 0.6862], ["O", 0.6282, 0.6954, 0.9726], ["Sc", 0.6638, 0.1163, 0.7368], ["O", 0.8734, 0.8056, 0.8902], ["O", 0.3362, 0.5659, 0.8079], ["O", 0.1046, 0.4566, 0.7777], ["O", 0.3433, 0.3281, 0.9802], ["Y", 0.7319, 0.4998, 0.5123], ["O", 0.5878, 0.9167, 0.656], ["O", 0.4292, 0.917, 0.8959], ["O", 0.152, 0.1924, 0.5929], ["O", 0.2513, 0.8291, 0.4967], ["O", 0.3143, 0.078, 0.6378], ["O", 0.8773, 0.8192, 0.9709], ["Sc", 0.8002, 0.2556, 0.6749], ["Sc", 0.3528, 0.1718, 0.7367], ["Sc", 0.0662, 0.5908, 0.5262], ["O", 0.04, 0.6966, 0.7901], ["Sc", 0.7416, 0.2568, 0.5794], ["Sc", 0.0225, 0.1549, 0.7284], ["O", 0.3992, 0.3018, 0.7756], ["O", 0.2728, 0.8677, 0.6735], ["O", 0.5044, 0.112, 0.708], ["O", 0.5518, 0.4822, 0.4973], ["O", 0.925, 0.4921, 0.4875], ["Sc", 0.4526, 0.3482, 0.5288], ["O", 0.0438, 0.0074, 0.4933], ["O", 0.1382, 0.8034, 0.8825], ["O", 0.4111, 0.1872, 0.5189], ["O", 0.9091, 0.9134, 0.8075], ["Sc", 0.3366, 0.45, 0.6727], ["O", 0.8049, 0.8505, 0.7124], ["O", 0.6341, 0.682, 0.7108], ["Sc", 0.2767, 0.4273, 0.7773], ["O", 0.9123, 0.0409, 0.9363], ["O", 0.3606, 0.3217, 0.58], ["Y", 0.1768, 0.9454, 0.624], ["O", 0.9482, 0.178, 0.5473], ["O", 0.9772, 0.2172, 0.782], ["Y", 0.2505, 0.9739, 0.8806], ["Sc", 0.5298, 0.2616, 0.6701], ["Sc", 0.7564, 0.1063, 0.906], ["O", 0.615, 0.9809, 0.7763], ["O", 0.6968, 0.2794, 0.9172], ["O", 0.0116, 0.5443, 0.7037], ["O", 0.8851, 0.207, 0.8797], ["O", 0.4308, 0.8869, 0.9793], ["O", 0.3522, 0.6698, 0.885], ["Sc", 0.1198, 0.6168, 0.7432], ["O", 0.2243, 0.5795, 0.5482], ["Sc", 0.4138, 0.9274, 0.7831], ["O", 0.7746, 0.5538, 0.9276], ["Sc", 0.5221, 0.9969, 0.9375], ["Sc", 0.5619, 0.1143, 0.5266], ["O", 0.0103, 0.845, 0.6448], ["Y", 0.8397, 0.0798, 0.5046], ["O", 0.6783, 0.445, 0.8359], ["Sc", 0.027, 0.1573, 0.9118], ["O", 0.5274, 0.2612, 0.8443], ["Sc", 0.656, 0.0108, 0.6087], ["O", 0.8218, 0.1057, 0.7083], ["O", 0.7118, 0.6817, 0.4914], ["O", 0.1554, 0.5653, 0.8661], ["Sc", 0.4689, 0.7829, 0.8639], ["Sc", 0.3115, 0.6746, 0.5839], ["O", 0.8415, 0.0034, 0.628], ["Sc", 0.82, 0.5304, 0.6073], ["O", 0.7997, 0.4799, 0.7552], ["O", 0.2886, 0.1613, 0.8897], ["O", 0.4435, 0.7555, 0.5569], ["O", 0.9213, 0.4246, 0.8304], ["O", 0.6485, 0.1022, 0.4685], ["O", 0.3631, 0.3883, 0.4738], ["O", 0.3933, 0.3621, 0.8944], ["O", 0.0282, 0.9746, 0.7331], ["O", 0.7116, 0.8667, 0.5793], ["O", 0.0331, 0.9759, 0.5747], ["O", 0.6042, 0.2856, 0.5446], ["Sc", 0.5787, 0.3494, 0.7965], ["O", 0.4185, 0.0827, 0.8111], ["O", 0.3577, 0.2737, 0.6829], ["Sc", 0.3258, 0.5043, 0.8694], ["O", 0.0954, 0.3194, 0.8947], ["O", 0.704, 0.5975, 0.5686], ["O", 0.5089, 0.4349, 0.6722], ["O", 0.3192, 0.8637, 0.8285], ["O", 0.0518, 0.7562, 0.7155], ["O", 0.9851, 0.5533, 0.6238], ["O", 0.4974, 0.0426, 0.5776], ["O", 0.2956, 0.5279, 0.7255], ["O", 0.0026, 0.7472, 0.544], ["O", 0.6886, 0.9757, 0.9446], ["Sc", 0.9592, 0.3387, 0.52], ["Sc", 0.9984, 0.4212, 0.6646], ["Sc", 0.6382, 0.8182, 0.7578], ["O", 0.7648, 0.7391, 0.792], ["Y", 0.8009, 0.3969, 0.8822], ["Sc", 0.1837, 0.8762, 0.7241], ["O", 0.1713, 0.9619, 0.9413], ["O", 0.1117, 0.6136, 0.4668], ["O", 0.3061, 0.5505, 0.6254], ["O", 0.6572, 0.2876, 0.7101], ["Sc", 0.9163, 0.966, 0.6834], ["O", 0.4762, 0.8399, 0.7295], ["Sc", 0.7182, 0.5648, 0.796], ["O", 0.7911, 0.4417, 0.6581], ["O", 0.316, 0.9976, 0.7383], ["O", 0.0523, 0.44, 0.5524], ["Sc", 0.3597, 0.234, 0.8407]]}, "definitions": "The barrier for holes is the channel's valence edge less the insulator's, and that for electrons is the insulator's conduction edge less the channel's. By our own rule, the glass's valence edge passes over one filled level for every 20 anions, which in oxides usually puts it 0.2 to 0.7 eV under the highest, and with nitrogen can put it further. Its conduction edge passes over up to as many empty levels that are spread over fewer than ten atoms.", "run_times": ["r²SCAN and HSE06 on the channel's crystal in our DFT code (8 atoms): 279 s on 16 vCPUs (AMD EPYC).", "melt, quench and vibrations of the glass with PET-MAD, 6 runs (100 atoms): 1,062 to 2,041 s each on 4 vCPUs (AMD EPYC, Intel Xeon).", "r²SCAN relaxation of the glass in our DFT code, 6 runs (100 atoms): 71 to 405 s each on 16 vCPUs (AMD EPYC, Intel Xeon).", "levels of the glass in our DFT code, once with HSE06 and twice with dielectric-dependent PBE0, 6 runs (100 atoms): 217 to 459 s each on 16 vCPUs (AMD EPYC, Intel Xeon).", "melt and quench of the insulator on the channel with PET-MAD, 10 runs (250 atoms): 659 to 1,429 s each on 16 vCPUs (AMD EPYC, Intel Xeon).", "r²SCAN relaxation of the stack in our DFT code, 10 runs (250 atoms): 231 to 443 s each on 16 vCPUs (AMD EPYC, Intel Xeon)."]}